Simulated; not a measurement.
{"formula": "K2Sr3I8", "space_group": "C2/m", "property": "Bader charges", "method": {"name": "r²SCAN+rVV10, with Bader's analysis of the density", "program": "our DFT code", "known_error": "In our tests on over 100 crystals, our DFT code's and VASP's mean charges of an element differed by 0.01 e in the median, and by about 0.3 e at most, in perchlorates, where our DFT code's match a calculation with all the electrons."}, "notes": ["A Bader charge is not an oxidation state: in a salt it's usually smaller, and in an alloy it also counts how the atoms share the space.", "Our own script averages the atoms' charges, and gives any maximum of the density on a bond between two like atoms of a non-metal or metalloid to those atoms.", "The values leave out spin–orbit coupling.", "The remaining notes are on the crystal's structure and ground state.", "The gap of a halide in r²SCAN+rVV10 is typically 25 to 35% too narrow, by our tests.", "With spin–orbit coupling a gap in r²SCAN+rVV10 is usually too narrow, so it needn't be nearer the real one than the gap without."], "structure": {"cell": {"a": 17.242, "b": 9.481, "c": 8.135, "beta": 108.51}, "sites": [["K", "4i", 0.2616, 0, 0.8404], ["Sr", "2a", 0, 0, 0], ["Sr", "4h", 0, 0.2603, 0.5], ["I", "4i", 0.1112, 0, 0.4121], ["I", "4i", 0.3802, 0, 0.5653], ["I", "8j", 0.1144, 0.2381, 0.9051]], "relaxed_in": "r²SCAN+rVV10", "starting_structure": "a calculated one from the Alexandria database"}, "values": {"mean_charges_e": {"K": 0.85, "Sr": 1.54, "I": -0.79}, "mean_basin_volumes_Å3": {"K": 23.3, "Sr": 20.4, "I": 58.8}}, "ground_state": {"method": "r²SCAN+rVV10", "program": "our DFT code", "energy_above_hull_meV_per_atom": 41, "magnetic_order": "none"}, "notes_on_the_results": {"notes": ["The basins leave out 8% of the cell, where the density is under 0.001 electrons per bohr³."]}, "run_times": {"this_property": ["Our DFT code, r²SCAN+rVV10 single point with Bader charges (13 atoms, 72 k-points): 27 s on 16 vCPUs (Intel Xeon)."]}}